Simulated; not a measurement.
{"step": "Ti(CH3)Cl3* + H* → Ti(CH3)Cl2* + HCl*", "covered_by": "H*, 24 in the cell, or 17.1 a nm²", "face": "Al₃Ti(110)", "about": "Part of a network of reactions for the thermal atomic layer deposition of Al3Ti on itself. The slab was cut from the crystal at rev-vdW-DF2's lattice (a = 3.833, c = 8.610 Å), and is 8.1 Å thick, with its lowest 57% of atoms held and Al outermost. In rev-vdW-DF2 it had the lowest surface energy of 23 endings of 9 low-index faces that aren't polar, each in its smallest cell, at chemical potentials midway between those of the film's equilibria with its two neighbouring solids. In rev-vdW-DF2's tests of this slab with Cl, CO and an adatom, a finer k-mesh than the energies' moved an energy of adsorption by up to 0.03 eV (1.9%), a wider cell (where the site was the same) by 0.007 eV (0.5%), and more held layers by 0.07 eV (4.5%), where the percentages are of those energies' mean size.", "method": "Plane-wave PAW DFT in our DFT code. rev-vdW-DF2 made the structures and vibrations, from starts that learned potentials proposed, and r²SCAN+rVV10, optB88-vdW and RPBE are single points on those structures. optB88-vdW is close kin to rev-vdW-DF2, so their agreement shows little. RPBE has no dispersion, so it binds large fragments too weakly, to the slab and to each other. A star marks what is adsorbed. Energies are electronic, with no zero-point energy unless they say so. PET-MAD ran with D3 dispersion. The slab is Al66Ti18, with its lowest 48 atoms held, in a cell of 1.40 nm² by 27.5 Å, with a dipole correction. Its k-mesh is 2×2 shifted for structures and 3×3 shifted for energies, which are extrapolated from a Gaussian smearing of 0.2 eV. Each energy had a search for lower electronic states. rev-vdW-DF2's also tested for a magnet, and the other methods have spin only where it found one. In a bond or a structure the slab's atoms are marked (s) and the layer's (l), and z is from the slab's highest atom under the layer alone. Atoms count as bonded within 1.22 times the sum of their covalent radii plus 0.1 Å, and hollows of different stacking aren't told apart. Wavenumbers are with the slab held still, so by the reduced mass the stretch of a bond to one of its atoms is too low, by up to about half where that atom is much the lighter. The layer is held still too, so the stretch of a heavy atom's bond to one of its light atoms can be several times too low. The layer's copies are spectators, and whatever the equation names is added to them. Every structure has that same count, which stay whole on the slab but are arranged anew, and its energy is taken against the layer alone, as its own search arranged it, which needn't be the lowest way. What is added can squeeze the spectators into the rest of a small cell, which can cost more than on a wide face at this coverage. Only a metal atom that is added, bare or in a complex, may bond to spectators, and not if one of its ligands is their like. Any other bond to one counts as another species, and so as another step. Whether such a layer would form, or last at a process's temperature, isn't tested here. Each reactant and product is at its lowest found, in a cell of its own with the whole layer. But Ti(CH3)Cl3* was sought by landing the free molecule, so a lower form may lie behind a barrier. A path may pass through such a form, and the values still count from the given one.", "the_layer_alone_in_rev-vdW-DF2": {"copies_by_their_bonds": {"H to 2 Al": 11, "H to 1 Al and 1 Ti": 8, "H to 2 Al and 1 Ti": 5}}, "search": "The learned potential PET-MAD began 36 scans and 80 guesses with the bonds half made, tried tops in 144 further arrangements of the spectators, and refined the lowest. DFT tried 3 of its lowest paths, and a lower one may exist. Moves between sites, of the spectators too, are taken to be faster than the step.", "known_errors": ["Against 15 barriers of small molecules on Ru, Rh, Ir and NiAl, derived from measurements (three are those of functionals that match molecular beams, one of them RPBE), the mean absolute error was 0.41 eV (46% of the mean size) in rev-vdW-DF2, 0.50 (55%) in r²SCAN+rVV10, 0.35 (39%) in optB88-vdW and 0.16 (18%) in RPBE. On average rev-vdW-DF2 put the 7 from the gas 0.56 eV (77%) too low, the 5 splittings on the surface 0.29 eV (31%) too low and the 3 recombinations 0.28 eV (22%) too high. In rev-vdW-DF2, 29 differences between them of over 0.2 eV (0.87 on average) were 58% off, and 86% had the right sign. So rev-vdW-DF2 missed our pass mark (0.2 eV and 25%, with differences under 50% off and 85% right in sign). RPBE met it. Trends between faces are barely tested. No measured case had a halogen, a precursor or a large ligand, or was on Mo or a silicide.", "In all 26 whole reactions that were checked against tabulated enthalpies (of metal halides, carbonyls and RuO₄), all four methods put the way from the gaseous precursor to the film too far uphill, by a mean 1.6 to 1.9 eV a molecule (47% to 57% of the mean size). Their spread doesn't show this error, and how it's shared among the steps is unknown.", "That check is of clean faces. Among spectators only two values were checked, water's binding among O on Ru and CO's barrier to burning among O on Rh (with 0.44 of a layer, against the measured 0.5), and the mean absolute error was 0.18 eV (20% of the mean size) in rev-vdW-DF2, 0.33 (37%) in r²SCAN+rVV10, 0.18 (21%) in optB88-vdW and 0.27 (30%) in RPBE. These are too few for a pass.", "A lower arrangement may exist. A fragment that is no step's reactant has seldom had such a start.", "Of 161 random states and tops on covered faces, a search twice as long from another seed found one lower by over 0.1 eV for 29 (18%), by 1.12 eV at most, and only a higher one for 25. It found one for 1 of the 2 that had none.", "In 14 random cases with no spin in the narrower cells, VASP's r²SCAN+rVV10 gave the saddles' heights over their two ends within 0.008 eV of this program's on average (1.0% of their mean size), and 0.04 eV at worst."], "outcome": "The top is a saddle that was converged on DFT's forces, with a negative curvature along its mode. DFT relaxations from its two sides gave the structures before and after it. Those could stop at 0.05 eV/Å, so either may be a shelf and no true minimum.", "top_above_the_reactants_eV": {"covered": {"r²SCAN+rVV10": 2.41, "optB88-vdW": 2.36, "RPBE": 2.88}, "clean": {"rev-vdW-DF2": 1.89, "r²SCAN+rVV10": 1.9, "optB88-vdW": 1.92, "RPBE": 1.62}}, "rise_of_the_top_from_the_clean_face_eV": {"r²SCAN+rVV10": 1.86, "optB88-vdW": 1.63, "RPBE": 2.12, "signs": "agree"}, "rates": {"about": "By transition-state theory, at kT/h over the highest in free energy of the top and the two sides, with no tunnelling, diffusion or count of equivalent paths. Where two fragments meet, a constant is per site, and is to be multiplied by both coverages. The adsorbate's atoms vibrate harmonically on a rigid slab, with imaginary modes and those under 50 cm⁻¹ raised to that, which understates the entropy of what is loosely bound. They leave out the layer's own vibrations and the entropy of its arrangements. The products apart have no energy here, so no rise to them is counted.", "°C": [200, 300, 400], "forward": {"rev-vdW-DF2_zero_point_change_to_the_top_eV": 0.01, "rev-vdW-DF2_prefactor_over_the_top_at_300_°C_per_s": "1.1e+12", "log10_rate_constant_per_s": {"rev-vdW-DF2": [-12.2, -8.0, -5.0], "r²SCAN+rVV10": [-13.8, -9.2, -6.1], "optB88-vdW": [-13.2, -8.8, -5.7], "RPBE": [-18.7, -13.3, -9.5], "range": [6.5, 5.3, 4.5], "range_without_RPBE": [1.6, 1.2, 1.1]}}}, "in_rev-vdW-DF2": {"apart": {"Ti(CH3)Cl3*": "Cl to 1 Al; Ti to a spectator's H", "H*": "H to 2 Al"}, "along_the_path": {"before": {"eV_against_the_top_on_the_structures_mesh": -1.39, "parting_Ti1–Cl7_Å": 2.28, "forming_Cl7–H9_Å": 2.67, "bonded": "Ti to 4 Al and 1 Ti; C to 1 Al; Cl to 1 Al (×2); H to 1 Al"}, "top": {"eV_against_the_top_on_the_structures_mesh": 0.0, "parting_Ti1–Cl7_Å": 3.83, "forming_Cl7–H9_Å": 1.35, "bonded": "Ti to 4 Al and 1 Ti; C to 1 Al; Cl to 1 Al (×2)"}, "after": {"eV_against_the_top_on_the_structures_mesh": -0.03, "parting_Ti1–Cl7_Å": 4.47, "forming_Cl7–H9_Å": 1.33, "bonded": "Ti to 4 Al and 1 Ti; C to 1 Al; Cl to 1 Al (×2)"}}, "at_the_top": {"bonds_to_the_slab_Å": {"Ti1–Al(s)": [2.68, 2.71, 2.83, 2.85], "Ti1–Ti(s)": [2.69], "C2–Al(s)": [2.07], "Cl6–Al(s)": [2.43], "Cl8–Al(s)": [2.48]}, "own_bonds_Å": {"Ti1–C2": 2.56, "C2–H3": 1.11, "C2–H4": 1.1, "C2–H5": 1.1, "Ti1–Cl6": 2.39, "Ti1–Cl8": 2.4, "Cl7–H9": 1.35}, "bader_charge_e": -1.23, "bader_charges_e": {"Ti1": 1.1, "C2": -0.72, "H3": -0.03, "H4": 0.05, "H5": 0.01, "Cl6": -0.74, "Cl7": -0.36, "Cl8": -0.73, "H9": 0.19}, "work_function_eV": {"the_layer_alone": 4.11, "with_it": 4.7}, "wavenumbers_cm-1": "21i 39 68 83 91 100 133 150 167 180 188 233 259 279 331 378 418 502 616 637 1219 1353 1397 2031 2853 2954 3015", "to_the_nearest_spectators_Å": ["H4–H(l) 1.99", "H9–H(l) 2.74", "C2–H(l) 2.89"], "structure_Å": "Ti1 0.00 0.00 1.17; C2 1.09 -2.16 2.00; H3 0.82 -1.36 2.73; H4 2.12 -2.43 2.29; H5 0.42 -3.00 2.23; Cl6 1.80 1.27 2.08; Cl7 -1.36 2.70 3.52; Cl8 -1.94 -1.17 1.98; H9 -1.21 2.23 2.26; Ti(s) 0.00 -0.01 -1.52; Al(s) 1.35 2.11 -0.15; Al(s) -1.38 -2.04 -0.28; Al(s) -1.24 1.99 -0.13; Al(s) 1.25 -2.07 -0.06; H(l) 3.93 -1.71 1.89; H(l) -2.55 3.15 0.06; H(l) 2.90 -2.75 -0.18"}}, "notes": ["Ti(CH3)Cl3* is bound differently on the clean face (Ti to 4 Al and 1 Ti; C to 1 Al; Cl to 1 Al (×3)), so the two faces' values are of unlike states."], "doubts": ["Some of these results are doubtful; see the notes after them."], "notes_on_the_results": {"doubts": ["The top, with the layer, moves an atom of the slab by about 0.76 Å, so it doesn't simply lie on the face as that was cut.", "The clean face's top has a moment in r²SCAN+rVV10 that differs from rev-vdW-DF2's by over 2 μB, so that energy may include the slab's own magnetism."]}, "run_times": ["a search for a fragment's layers with the learned potential PET-MAD (117 atoms): 3,284 s on 16 vCPUs (AMD EPYC).", "anneals by molecular dynamics, and relaxations with a learned potential, and not DFT (108 atoms): 107 s on one shared H100.", "relaxations with a learned potential, and not DFT (108 atoms): 2 s on one shared H100.", "rev-vdW-DF2 relaxation of a slab in our DFT code, 5 runs (108 atoms): 65 to 128 s each on 16 vCPUs (AMD EPYC, Intel Xeon).", "rev-vdW-DF2 single point on a slab in our DFT code, with a search for lower electronic states, 3 runs (108 atoms): 59 to 300 s each on 16 vCPUs (AMD EPYC, Intel Xeon).", "a search for a fragment's poses with the learned potential PET-MAD (92 atoms): 869 s on 16 vCPUs (Intel Xeon).", "a search for a step's saddles with the learned potential PET-MAD, 2 runs (93 to 117 atoms): 3,327 to 8,708 s each on 16 vCPUs (Intel Xeon).", "a search for a fragment's poses among spectators with the learned potential PET-MAD (116 atoms): 1,170 s on 16 vCPUs (Intel Xeon).", "rev-vdW-DF2 search for a saddle and its ends in our DFT code, with the learned potential PET-MAD choosing the steps, 2 runs (117 atoms): 2,811 to 9,949 s each on 16 vCPUs (Intel Xeon).", "r²SCAN+rVV10 single point on a slab in our DFT code, with a search for lower electronic states, 2 runs (108 to 117 atoms): 124 to 266 s each on 16 vCPUs (AMD EPYC, Intel Xeon).", "optB88-vdW single point on a slab in our DFT code, with a search for lower electronic states, 2 runs (108 to 117 atoms): 44 to 120 s each on 16 vCPUs (AMD EPYC, Intel Xeon).", "RPBE single point on a slab in our DFT code, with a search for lower electronic states, 2 runs (108 to 117 atoms): 29 to 117 s each on 16 vCPUs (AMD EPYC, Intel Xeon).", "rev-vdW-DF2 relaxation of a held top in our DFT code, with the learned potential PET-MAD choosing the steps (117 atoms): 557 s on 16 vCPUs (Intel Xeon).", "rev-vdW-DF2 single point on a slab in our DFT code, with a search for lower electronic states (117 atoms): 185 s on 32 vCPUs (Intel Xeon).", "rev-vdW-DF2 force constants of an adsorbate by finite differences in our DFT code, 2 runs (117 atoms): 996 to 1,563 s each on 16 vCPUs (Intel Xeon)."]}